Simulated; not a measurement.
{"formula": "BaAu4In4", "space_group": "P4_2/nmc", "property": "Bader charges", "method": {"name": "r²SCAN, with Bader's analysis of the density", "program": "our DFT code", "known_error": "In our tests on over 100 crystals, our DFT code's and VASP's mean charges of an element differed by 0.01 e in the median, and by about 0.3 e at most, in perchlorates, where our DFT code's match a calculation with all the electrons."}, "notes": ["A Bader charge is not an oxidation state: in a salt it's usually smaller, and in an alloy it also counts how the atoms share the space.", "Our own script averages the atoms' charges, and gives any maximum of the density on a bond between two like atoms of a non-metal or metalloid to those atoms.", "Electrons between the atoms, as in an electride, count as an atom's unless the density has a maximum there.", "The values leave out spin–orbit coupling."], "structure": {"origin_choice": 2, "cell": {"a": 6.905, "c": 9.294}, "sites": [["Ba", "2a", 0.75, 0.25, 0.75], ["Au", "8g", 0.25, 0.0484, 0.5796], ["In", "8g", 0.25, 0.0111, 0.877]], "relaxed_in": "r²SCAN", "starting_structure": "a calculated one from the Alexandria database"}, "values": {"mean_charges_e": {"Ba": 1.4, "Au": -0.91, "In": 0.56}, "mean_basin_volumes_Å3": {"Ba": 29.2, "Au": 27.2, "In": 20.9}}, "ground_state": {"method": "r²SCAN", "program": "our DFT code", "energy_above_hull_meV_per_atom": 17, "magnetic_order": "none"}, "run_times": {"this_property": ["Our DFT code, r²SCAN single point with Bader charges (18 atoms, 200 k-points): 17 s on 16 vCPUs (AMD EPYC)."]}}